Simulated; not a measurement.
{"formula": "Ag2TeSe", "space_group": "Cm", "property": "Bader charges", "method": {"name": "r²SCAN+rVV10, with Bader's analysis of the density", "program": "our DFT code", "known_error": "In our tests on over 100 crystals, our DFT code's and VASP's mean charges of an element differed by 0.01 e in the median, and by about 0.3 e at most, in perchlorates, where our DFT code's match a calculation with all the electrons."}, "notes": ["Sites are numbered by element in the order of the structure's list, and are given only where an element's atoms differ by 0.05 e or more.", "A Bader charge is not an oxidation state: in a salt it's usually smaller, and in an alloy it also counts how the atoms share the space.", "Our own script averages the atoms' charges, and gives any maximum of the density on a bond between two like atoms of a non-metal or metalloid to those atoms.", "Electrons between the atoms, as in an electride, count as an atom's unless the density has a maximum there.", "The values leave out spin–orbit coupling.", "The remaining notes are on the crystal's structure and ground state.", "r²SCAN+rVV10 puts Cu's and Ag's filled d levels too high, so such a compound's gap is typically 0.6 to 1.1 eV too narrow, and can close."], "structure": {"cell": {"a": 8.129, "b": 4.551, "c": 5.925, "beta": 105.25}, "sites": [["Ag", "2a", 0, 0, 0], ["Ag", "2a", 0.1098, 0, 0.5674], ["Te", "2a", 0.343, 0, 0.0748], ["Se", "2a", 0.4321, 0, 0.5435]], "relaxed_in": "r²SCAN+rVV10", "starting_structure": "a calculated one from the Alexandria database"}, "values": {"mean_charges_e": {"Ag": 0.22, "Te": 0.02, "Se": -0.46}, "charges_of_unlike_sites_e": {"Ag1": 0.13, "Ag2": 0.31}, "mean_basin_volumes_Å3": {"Ag": 22.5, "Te": 31.9, "Se": 28.8}}, "ground_state": {"method": "r²SCAN+rVV10", "program": "our DFT code", "energy_above_hull_meV_per_atom": 104, "magnetic_order": "none"}, "run_times": {"this_property": ["Our DFT code, r²SCAN+rVV10 single point with Bader charges (4 atoms, 2,160 k-points): 28 s on 16 vCPUs (AMD EPYC)."]}}